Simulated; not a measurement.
{"fragment": "H", "formula": "H", "covered_by": "F*, 12 in the cell, or 11.9 a nm²", "face": "Rh(111)", "about": "Part of a network of reactions for the thermal atomic layer deposition of Rh on itself. The slab was cut from the crystal at rev-vdW-DF2's lattice (a = 3.811 Å), and is 6.6 Å thick, with its lowest 50% of atoms held. In rev-vdW-DF2's tests of this slab with Cl, CO and an adatom, a finer k-mesh than the energies' moved an energy of adsorption by up to 0.01 eV (0.6%), a wider cell (where the site was the same) by 0.04 eV (2.1%), and more held layers by 0.06 eV (3.0%), where the percentages are of those energies' mean size. The clean slab has no moment in rev-vdW-DF2, but r²SCAN+rVV10 has a magnetic state that is 3 meV an atom lower, which isn't used.", "method": "Plane-wave PAW DFT in our DFT code. rev-vdW-DF2 made the structures and vibrations, from starts that learned potentials proposed, and r²SCAN+rVV10, optB88-vdW and RPBE are single points on those structures. optB88-vdW is close kin to rev-vdW-DF2, so their agreement shows little. RPBE has no dispersion, so it binds large fragments too weakly, to the slab and to each other. A star marks what is adsorbed. Energies are electronic, with no zero-point energy unless they say so. PET-MAD ran with D3 dispersion. The slab is Rh64, with its lowest 32 atoms held, in a cell of 1.01 nm² by 22.5 Å, with a dipole correction. Its k-mesh is 2×2 shifted for structures and 3×3 shifted for energies, which are extrapolated from a Gaussian smearing of 0.2 eV. Each energy had a search for lower electronic states. rev-vdW-DF2's also tested for a magnet, and the other methods have spin only where it found one. In a bond or a structure the slab's atoms are marked (s) and the layer's (l), and z is from the slab's highest atom under the layer alone. Atoms count as bonded within 1.22 times the sum of their covalent radii plus 0.1 Å, and hollows of different stacking aren't told apart. Wavenumbers are with the slab held still, so by the reduced mass the stretch of a bond to one of its atoms is too low, by up to about half where that atom is much the lighter. The layer is held still too, so the stretch of a heavy atom's bond to one of its light atoms can be several times too low. The layer's copies are spectators, and whatever the equation names is added to them. Every structure has that same count, which stay whole on the slab but are arranged anew, and its energy is taken against the layer alone, as its own search arranged it, which needn't be the lowest way. What is added can squeeze the spectators into the rest of a small cell, which can cost more than on a wide face at this coverage. Only a metal atom that is added, bare or in a complex, may bond to spectators, and not if one of its ligands is their like. Any other bond to one counts as another species, and so as another step. Whether such a layer would form, or last at a process's temperature, isn't tested here.", "the_layer_alone_in_rev-vdW-DF2": {"copies_by_their_bonds": {"F to 2 Rh": 6, "F to 1 Rh": 4, "F to 3 Rh": 2}}, "known_errors": ["Against 9 binding energies of H, O and small molecules on Ru, Rh and Ir, derived from measurements, the mean absolute error was 0.33 eV (29% of the mean size) in rev-vdW-DF2, 0.49 (43%) in r²SCAN+rVV10, 0.33 (29%) in optB88-vdW and 0.29 (25%) in RPBE. In rev-vdW-DF2, all of them were too strong. RPBE's error is mostly that of NH₃ and two alkanes, which it binds too weakly or not at all. In rev-vdW-DF2, 7 differences between them of over 0.2 eV (0.61 on average) were 25% off, and 100% had the right sign. So rev-vdW-DF2 missed our pass mark (0.2 eV and 25%, with differences under 50% off and 85% right in sign). Trends between faces are barely tested. No measured case had a halogen, a precursor or a large ligand, or was on Mo or a compound.", "That check is of clean faces. Among spectators only two values were checked, water's binding among O on Ru and CO's barrier to burning among O on Rh (with 0.44 of a layer, against the measured 0.5), and the mean absolute error was 0.18 eV (20% of the mean size) in rev-vdW-DF2, 0.33 (37%) in r²SCAN+rVV10, 0.18 (21%) in optB88-vdW and 0.27 (30%) in RPBE. These are too few for a pass.", "A lower arrangement may exist. A fragment that is no step's reactant has seldom had such a start.", "Of 161 random states and tops on covered faces, a search twice as long from another seed found one lower by over 0.1 eV for 29 (18%), by 1.12 eV at most, and only a higher one for 25. It found one for 1 of the 2 that had none.", "In 14 random cases with no spin in the narrower cells, VASP's r²SCAN+rVV10 gave the saddles' heights over their two ends within 0.008 eV of this program's on average (1.0% of their mean size), and 0.04 eV at worst."], "search": "The learned potential PET-MAD relaxed 56 starts, and then 32 changes to the lowest. Some were set aside, as it bonded to a spectator (3 starts). Another learned potential relaxed the lowest again. DFT relaxed 5 of the proposed structures.", "reaction": "0.5 H2(g) → H*", "its_energy_eV": {"covered": {"rev-vdW-DF2": 0.16, "r²SCAN+rVV10": 0.06, "optB88-vdW": 0.24, "RPBE": 0.43, "range": "0.37 eV, 166% of their mean size (0.18 eV without RPBE)", "signs": "agree"}, "clean": {"rev-vdW-DF2": -0.52, "r²SCAN+rVV10": -0.64, "optB88-vdW": -0.46, "RPBE": -0.37}}, "rise_from_the_clean_face_eV": {"rev-vdW-DF2": 0.68, "r²SCAN+rVV10": 0.7, "optB88-vdW": 0.7, "RPBE": 0.81, "range": "0.13 eV, 18% of their mean size (0.02 eV without RPBE)", "signs": "agree"}, "in_rev-vdW-DF2": {"bonded": "H to 3 Rh", "bonded_on_the_clean_face": "H to 3 Rh", "bonds_to_the_slab_Å": {"H1–Rh(s)": [1.77, 1.79, 1.87]}, "bader_charge_e": -0.06, "work_function_eV": {"the_layer_alone": 8.14, "with_it": 8.14}, "wavenumbers_cm-1": "804 910 1205", "to_the_nearest_spectators_Å": ["H1–F(l) 2.29", "H1–F(l) 2.62", "H1–F(l) 2.80"], "structure_Å": "H1 0.00 0.00 0.88; Rh(s) 0.06 -1.54 0.00; Rh(s) -1.30 0.84 -0.04; Rh(s) 1.41 0.86 0.00; F(l) 1.64 1.25 1.87; F(l) -2.53 0.17 1.53; F(l) -0.97 -2.53 1.58"}, "run_times": ["a search for a fragment's layers with the learned potential PET-MAD (88 atoms): 1,709 s on 16 vCPUs (AMD EPYC).", "anneals by molecular dynamics, and relaxations with a learned potential, and not DFT (76 atoms): 104 s on one shared H100.", "relaxations with a learned potential, and not DFT, 2 runs (76 to 77 atoms): 1 to 2 s each on one shared H100.", "rev-vdW-DF2 relaxation of a slab in our DFT code, 9 runs (76 to 77 atoms): 58 to 463 s each on 16 vCPUs (AMD EPYC, Intel Xeon).", "rev-vdW-DF2 single point on a slab in our DFT code, with a search for lower electronic states, 3 runs (76 to 77 atoms): 21 to 871 s each on 16 vCPUs (AMD EPYC, Intel Xeon).", "a search for a fragment's poses with the learned potential PET-MAD (65 atoms): 43 s on 16 vCPUs (AMD EPYC).", "a search for a fragment's poses among spectators with the learned potential PET-MAD (77 atoms): 274 s on 16 vCPUs (Intel Xeon).", "r²SCAN+rVV10 single point on a slab in our DFT code, with a search for lower electronic states, 2 runs (76 to 77 atoms): 120 to 157 s each on 16 vCPUs (AMD EPYC).", "optB88-vdW single point on a slab in our DFT code, with a search for lower electronic states, 2 runs (76 to 77 atoms): 36 to 46 s each on 16 vCPUs (AMD EPYC).", "RPBE single point on a slab in our DFT code, with a search for lower electronic states, 2 runs (76 to 77 atoms): 35 to 54 s each on 16 vCPUs (AMD EPYC).", "rev-vdW-DF2 force constants of an adsorbate by finite differences in our DFT code (77 atoms): 72 s on 16 vCPUs (AMD EPYC)."]}